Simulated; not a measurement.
{"formula": "Zn2SeS", "space_group": "R3m", "property": "point defect", "of": {"defect": "Li on Zn's site", "site": ["Zn", "3a", 0, 0, 0.4926]}, "method": {"name": "DD-RSH-CAM supercell at one k-point, with the atoms held where r²SCAN left them after a search in PBEsol, and corrected for its size", "program": "VASP 6.6.1, with our DFT code for the band gap and the permittivities, and pydefect 0.10.1 for the correction", "known_error": "Four deep acceptors' levels were 0.4 to 1.2 eV deeper than measured."}, "notes": ["Charges from +1 to −1 were calculated, in a supercell of 48 atoms whose images lie 10.3 Å apart. There, at one mean-value k-point, away from Γ, VASP relaxed nine defect structures with PBEsol, and then, with r²SCAN, the best at each charge that the defect held. A relaxation stops, often at its first step in the second functional, once it is predicted to gain under 4 meV more in the first or 8 meV in the second, and that gain is counted. One that runs out of steps may have up to 50 meV left. The size correction (after Kumagai and Oba) uses a static permittivity of 9.0 to 9.1 by axis. Of two sites it is on the one that is lowest at a charge of −1, by 0.27 eV in PBEsol. Its other charges were started only there, and on another site its levels may differ.", "This Li has no valence electron left to give once the defect's charge is −1, so at +1 the further holes are on the host's atoms, some of which may have formed a new bond. Only the nearest neighbours are listed, so longer bonds may be left out.", "The remaining notes are on the crystal's structure and ground state.", "The gap in r²SCAN is typically 20 to 30% too narrow, by our tests."], "caution": "Some of these results are doubtful; see the notes after them.", "structure": {"cell": {"a": 3.908, "c": 19.163}, "sites": [["Zn", "3a", 0, 0, 0], ["Zn", "3a", 0, 0, 0.4926], ["Se", "3a", 0, 0, 0.6207], ["S", "3a", 0, 0, 0.1216]], "relaxed_in": "r²SCAN", "starting_structure": "a calculated one from the Materials Project"}, "values": {"host_band_gap_eV": 3.23, "stable_charges": [1, -1], "further_charges_may_be_stable": true, "transition_levels": [{"charges": "+1/-1", "above_valence_band_eV": 0.13, "below_conduction_band_eV": 3.11}]}, "ground_state": {"method": "r²SCAN", "program": "our DFT code", "energy_above_hull_meV_per_atom": 13, "magnetic_order": "none"}, "notes_on_the_results": {"notes": ["VASP then ran DD-RSH-CAM on three of the defect's structures and on the perfect cell, with the atoms held. Those are the states that were stable in r²SCAN or might become so, and the hybrid hasn't tested any other charge. The valence-band top is the perfect cell's highest level, moved by r²SCAN's step from its k-point to the true top, and the gap of 3.2 eV is DD-RSH-CAM's by our DFT code. DD-RSH-CAM's share of exact exchange falls from 100% at short range to 17% at long range, which is the inverse of the crystal's electronic permittivity, and is half way between at 0.4 Å.", "As the Fermi level rises through the gap, the defect's charge goes from +1 to −1. (+1/−1) lies 0.13 eV above the valence-band top and 3.11 eV below the conduction-band bottom. It takes more than one electron at once, but there the charge 0 lies 0.03 eV higher by a hydrogen-like estimate, so near that a negative U isn't shown.", "Counting from the valence-band top, the study from r²SCAN's energies, in HSE06's gap of 2.6 eV, has (0/−1) shallow, about 0.1 eV from the valence-band top by a hydrogen-like model.", "At a charge of −1, it has 3 S at 2.42 Å and 1 Se at 2.50 Å, where Zn had 3 S at 2.37 Å and 1 Se at 2.45 Å. At a charge of +1, it has 3 S at 2.29 to 2.40 Å and 1 Se at 2.39 Å, where Zn had 3 S at 2.37 Å and 1 Se at 2.45 Å, and lies 0.5 Å off the site, and 2 S atoms have moved 0.9 to 1.0 Å off their sites.", "In DD-RSH-CAM some of the charge is in a band at a charge of 0, so that state is left out.", "These further numbers aren't settled. A state at a charge of 0 isn't counted, since some of the charge is in a band. If it is counted, then by DD-RSH-CAM's own states, at +1, 0 and −1, (0/−1) lies 0.35 eV above the valence-band top. The energy of so spread a hole depends on the cell. At its one k-point, the perfect crystal's highest filled level lies 0.19 eV below the valence-band top, and the hole gains up to 0.30 eV by exchange with itself.", "A charge of 0 came out stable in r²SCAN, and here its energy is only an estimate, so the level that skips it may be false.", "Another form of this crystal is 3 meV per atom lower, so this one may be unstable to a distortion that this supercell can't hold."]}, "run_times": {"this_property": ["Our DFT code, r²SCAN DFPT permittivity and Born charges with their ground state (4 atoms, 196 k-points, further k-points of its own for the field's response): 28 s on 4 vCPUs (AMD EPYC).", "Our DFT code, RPA@r²SCAN dielectric matrix at one q-point with its ground state (4 atoms, 4 k-points, 758 empty bands, 150 eV screening cutoff): 7 s on 4 vCPUs (AMD EPYC).", "Our DFT code, DD-RSH-CAM single point (4 atoms, 108 k-points): 15 s on 16 vCPUs (AMD EPYC).", "Our DFT code, r²SCAN single point (4 atoms, 108 k-points): 5 s on 4 vCPUs (AMD EPYC).", "Our DFT code, HSE06 single point (4 atoms, 108 k-points): 12 s on 16 vCPUs (AMD EPYC).", "Our DFT code, r²SCAN single point with band energies (4 atoms, 256 k-points, bands at 4 k-points): 6 s on 4 vCPUs (AMD EPYC).", "Our DFT code, r²SCAN DFPT Γ-point phonons, permittivity and Born charges with their ground state (4 atoms, 196 k-points, further k-points of its own for the field's response): 41 s on 4 vCPUs (AMD EPYC).", "pydefect, finite-size charge corrections, 10 runs: 2 to 4 s each on 4 vCPUs (AMD EPYC), summing to 24 s.", "Its runs, timed or not, include those on the perfect crystal, and the semilocal search for the defect's structures."]}}